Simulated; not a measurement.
{"formula": "Pd6Cu5In", "space_group": "Cmmm", "property": "electric field gradients and quadrupole couplings", "method": {"name": "r²SCAN", "program": "dft", "known_error": "In our tests on 74 crystals, 83 quadrupole couplings of various elements lay typically 10% from the measured ones, and within 25% four times in five, though small ones can be far off."}, "notes": ["Spin–orbit coupling is left out, which can move the gradients at and beside In. In our tests it moved some heavy elements' by next to nothing, and Bi's in Bi₂Se₃ by over half."], "caution": "Some of these results are doubtful; see the notes after them.", "structure": {"cell": {"a": 4.275, "b": 12.815, "c": 6.074}, "sites": [["Pd", "4k", 0, 0, 0.2394], ["Pd", "8n", 0, 0.3296, 0.2437], ["Cu", "2b", 0.5, 0, 0], ["Cu", "4i", 0, 0.1654, 0], ["Cu", "4j", 0, 0.1687, 0.5], ["In", "2c", 0.5, 0, 0.5]], "relaxed_in": "r²SCAN", "starting_structure": "a calculated one from the Open Quantum Materials Database"}, "values": {"sites": null}, "ground_state": {"method": "r²SCAN", "program": "dft", "energy_above_hull_meV_per_atom": 0, "magnetic_order": "none"}, "notes_on_the_results": {"notes": ["The gradients are for atoms at rest. Vzz is the tensor's principal value of largest size, in 10²¹ V/m², and η its asymmetry. C_Q is the size of eQVzz/h, for ⁶³Cu, which has spin 3/2 and Q = −220 mb (Stone, IAEA, INDC(NDS)-0833, 2021). A site's number counts its element's sites in the structure's order. None is given as a value, since a gradient at Cu didn't settle.", "At Cu1, Vzz = +1.16 along c and η = 0.14, so ⁶³Cu has C_Q = 6.16 MHz and its NQR line at 3.09 MHz. A coarser mesh of k-points changes it by 9%.", "The gradient at Cu2 didn't settle, since its Vzz of about +0.06 changes by 0.10 on a coarser mesh of k-points.", "At Cu3, Vzz = −0.59 along c and η = 0.13, so ⁶³Cu has C_Q = 3.13 MHz and its NQR line at 1.57 MHz. A coarser mesh of k-points changes it by 13%.", "By Löwdin's projections, Cu1's d orbitals hold 9.78 electrons, and dxy + dx²−y² − (dxz + dyz)/2 − dz² is +0.02, with z along the axis of Vzz; Cu3's d orbitals hold 9.78 electrons, and dxy + dx²−y² − (dxz + dyz)/2 − dz² is −0.01, with z along the axis of Vzz. These counts move charge from anions to cations, so they compare only between sites with like neighbours, and to about 0.03 electron. A positive imbalance makes Vzz more positive, but uneven p orbitals, which aren't counted, often outweigh it.", "Vzz at other sites: Pd1 −2.36, Pd2 +2.09, In +0.62. Vzz at In is unsure, since it changes much with the k-points.", "At another element's site that isn't called unsure, a coarser mesh of k-points may change the gradient by up to a quarter, or by 0.04 × 10²¹ V/m² where it is small."]}, "run_times": {"this_property": ["r²SCAN single point with electric field gradients (12 atoms, 1,050 k-points): 28 s on 16 vCPUs (AMD EPYC).", "r²SCAN single point with electric field gradients (12 atoms, 540 k-points): 55 s on 4 vCPUs (AMD EPYC).", "r²SCAN single point (12 atoms, 540 k-points): 70 s on 4 vCPUs (AMD EPYC).", "Together these used 16 vCPU-minutes."]}}